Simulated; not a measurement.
{"material": "amorphous Zr₉₀Hf₁₀ oxynitride with 9% N", "family": "amorphous high-κ oxides", "design": {"base": "Zr", "second": "Hf", "second_percent": 10, "third": null, "third_percent": 0, "fourth": null, "fourth_percent": 0, "nitrogen": 9}, "nominal_atomic_percent": {"Hf": 3.43, "N": 5.91, "O": 59.77, "Zr": 30.89}, "method": "One cell of this glass, which learned potentials quenched from the melt and DFT then relaxed. One cell's values scatter about the glass's. Springs kept the hot anions from pairing. So fast a quench leaves more disorder than a real glass has, and the composition may really crystallise or unmix. VASP then calculated the cells in r²SCAN+rVV10 at one k-point, without spin. A cell counts as relaxed if no force is over 0.15 eV/Å. A learned potential proposes how the ions follow a strain or a field, and directions in which it slides are pinned. That can leave one cell's modulus a fifth too high. The moduli are Voigt's averages, an upper bound. Neighbours are counted within 1.32 times the cation's usual distance to its three nearest anions, and their means are over the cations. The mean bond length averages each kind of bond's median. The formation energy is from the elements' crystals and molecules, whose runs had their own cutoff and k-meshes, with no correction. The electrons' responses are plain r²SCAN's. The spectrum is of independent electrons on a finer mesh, with the empty bands raised by HSE06's shift. Tauc's line is fitted where α is 30,000 to 200,000 per cm, and no gap is given where it ends well below the cells' lowest transitions. The index is at 633 nm, from ε∞ in a finite field, with that spectrum's dispersion.", "check_against_measurements": {"summary": "Against measurements on dense films and bulk glasses of oxides and oxynitrides, this method's mean error, and its root-mean-square error in a change, were: density 1% low and 5% (45 cases); Young's modulus 18% low and 21% (29 cases); index 1% high and 3% (34 cases); dielectric constant κ 3% low and 37% (76 cases); Tauc gap 13% low and 23% (31 cases, and 1 with no value). Over amorphous materials of all sorts, they were 1% high and 2% for 50 bond lengths, and 1% high and 13% for 53 coordination numbers. No formation energy or thermal conductivity was compared.", "properties": {"density": {"bar": "met", "least_change_taken_as_resolved": "12%"}, "Young's modulus": {"bar": "missed, with an error in a change of 21% (23% among films), against a bar of 11% and 64% for predicting no change", "least_change_taken_as_resolved": "26%"}, "refractive index": {"bar": "missed, with an error in a change of 4.1% among films, against a bar of 3.5% and 19% for predicting no change", "least_change_taken_as_resolved": "7%"}, "dielectric constant κ": {"bar": "missed, with an error in a change of 37% (45% among films), against a bar of 15% and 90% for predicting no change", "least_change_taken_as_resolved": "57%"}, "Tauc gap": {"bar": "missed, with an error in a change of 23%, against a bar of 9% and 39% for predicting no change", "least_change_taken_as_resolved": "26%"}, "mean bond length": {"bar": "missed, with an error in a change of 2.7% among films, against a bar of 2% and 22% for predicting no change", "least_change_taken_as_resolved": "4%"}, "mean coordination number": {"bar": "missed, with an error in a change of 13% (15% among films), against a bar of 10% and 69% for predicting no change", "least_change_taken_as_resolved": "17%"}}}, "known_limit": "In the comparison with measurements, five of nine films with much La or Zr had a calculated κ of 1.6 to 1.8 times the measured one, though two of LaLuO₃ had a third too little. So a rise in κ that comes from adding either may not be real.", "atoms_in_the_cell": {"Hf": 3, "N": 6, "O": 59, "Zr": 31}, "density_g_per_cm3": 5.952, "youngs_modulus_gpa": 150.704, "mean_coordination": 6.382, "mean_bond_length_angstrom": 2.132, "formation_energy_ev_per_atom": -3.47, "bulk_modulus_gpa": 142.026, "shear_modulus_gpa": 56.949, "failures": [], "structure_from_the_learned_potential": {"cubic_cell_side_angstrom": 10.712, "positions_angstrom": {"Hf": [[2.134, 9.411, 8.908], [5.091, 6.909, 5.736], [8.056, 8.406, 10.276]], "N": [[8.348, 10.187, 0.78], [6.303, 0.956, 8.716], [4.973, 1.887, 0.445], [1.054, 4.179, 5.392], [6.886, 7.675, 1.215], [6.228, 9.321, 9.855]], "O": [[6.816, 4.66, 10.682], [1.046, 3.345, 8.154], [6.519, 3.395, 4.349], [0.912, 7.056, 4.322], [4.647, 5.902, 7.542], [0.825, 0.314, 1.751], [9.718, 9.75, 3.226], [2.588, 1.907, 10.095], [5.205, 10.153, 1.536], [7.019, 9.467, 3.722], [8.93, 1.498, 3.533], [9.894, 6.393, 6.787], [4.189, 4.063, 9.299], [3.728, 0.095, 8.327], [10.171, 5.202, 1.604], [10.136, 5.389, 9.808], [9.22, 4.264, 4.47], [3.577, 2.312, 6.963], [1.79, 5.873, 7.664], [3.053, 9.717, 0.084], [9.383, 1.175, 8.562], [4.717, 4.203, 1.915], [5.691, 6.162, 3.87], [7.754, 2.181, 1.059], [4.231, 8.294, 4.404], [2.096, 5.09, 2.871], [5.279, 1.422, 3.454], [10.172, 2.471, 0.214], [9.63, 7.787, 0.781], [4.045, 8.25, 9.016], [8.818, 6.706, 3.626], [1.323, 9.509, 5.078], [9.308, 3.271, 6.698], [8.955, 9.11, 5.964], [2.643, 2.403, 1.896], [3.845, 3.656, 4.912], [0.523, 10.411, 9.721], [1.515, 7.803, 2.027], [4.174, 7.131, 1.809], [7.457, 4.612, 2.262], [0.3, 3.166, 3.149], [6.036, 3.327, 7.436], [9.871, 0.746, 5.91], [3.044, 10.313, 3.02], [7.147, 1.195, 5.949], [7.511, 6.746, 8.842], [1.296, 0.466, 7.587], [8.314, 3.9, 8.892], [5.012, 6.307, 10.298], [0.535, 8.579, 7.729], [1.732, 7.563, 9.8], [2.902, 8.812, 6.894], [6.165, 8.429, 6.647], [8.632, 9.03, 8.449], [3.125, 6.248, 5.439], [7.008, 5.987, 6.198], [1.648, 1.541, 4.843], [4.583, 0.216, 5.571], [2.222, 5.25, 0.003]], "Zr": [[3.37, 3.671, 0.49], [0.545, 6.593, 0.427], [3.249, 6.262, 9.147], [7.844, 2.189, 7.696], [5.929, 5.911, 1.505], [6.195, 2.836, 2.273], [4.999, 10.009, 3.687], [5.412, 9.712, 8.055], [4.76, 8.444, 0.289], [2.546, 0.141, 6.07], [10.067, 10.198, 7.546], [6.282, 5.094, 8.755], [2.264, 3.147, 3.689], [4.489, 2.019, 8.821], [9.565, 0.887, 1.643], [8.211, 7.525, 7.02], [5.273, 2.261, 5.523], [6.604, 0.497, 0.075], [8.836, 4.117, 0.346], [8.354, 10.69, 4.779], [1.411, 7.519, 6.246], [2.611, 4.244, 6.58], [8.358, 8.316, 2.507], [10.319, 2.543, 5.0], [0.623, 1.692, 9.403], [10.256, 4.689, 7.855], [7.471, 5.182, 4.339], [2.921, 6.825, 3.349], [1.058, 9.519, 3.056], [3.341, 0.606, 1.199], [10.676, 5.311, 3.598]]}}, "structure_relaxed_by_dft": {"cubic_cell_side_angstrom": 10.7, "positions_angstrom": {"Hf": [[2.14, 9.398, 8.904], [5.075, 6.889, 5.726], [8.062, 8.381, 10.247]], "N": [[8.353, 10.173, 0.787], [6.298, 0.957, 8.708], [4.971, 1.89, 0.441], [1.054, 4.189, 5.394], [6.884, 7.656, 1.208], [6.231, 9.306, 9.849]], "O": [[6.788, 4.637, 10.66], [1.054, 3.341, 8.156], [6.502, 3.386, 4.336], [0.911, 7.066, 4.297], [4.631, 5.883, 7.523], [0.838, 0.302, 1.749], [9.71, 9.748, 3.223], [2.594, 1.904, 10.089], [5.207, 10.138, 1.548], [7.014, 9.462, 3.722], [8.922, 1.505, 3.537], [9.895, 6.403, 6.753], [4.143, 4.063, 9.265], [3.726, 0.096, 8.318], [10.151, 5.201, 1.609], [10.111, 5.408, 9.793], [9.206, 4.258, 4.472], [3.565, 2.278, 6.941], [1.767, 5.865, 7.662], [3.06, 9.705, 0.081], [9.367, 1.174, 8.567], [4.7, 4.198, 1.912], [5.66, 6.138, 3.873], [7.748, 2.167, 1.06], [4.231, 8.276, 4.4], [2.1, 5.078, 2.855], [5.221, 1.428, 3.449], [10.166, 2.483, 0.219], [9.617, 7.778, 0.786], [4.047, 8.237, 8.99], [8.795, 6.707, 3.641], [1.293, 9.502, 5.102], [9.322, 3.278, 6.694], [8.961, 9.099, 5.956], [2.634, 2.395, 1.894], [3.839, 3.67, 4.915], [0.528, 10.403, 9.714], [1.523, 7.789, 2.014], [4.176, 7.129, 1.804], [7.436, 4.6, 2.255], [0.306, 3.17, 3.14], [6.022, 3.308, 7.429], [9.852, 0.761, 5.925], [3.038, 10.282, 3.032], [7.14, 1.194, 5.935], [7.512, 6.738, 8.825], [1.292, 0.481, 7.588], [8.3, 3.906, 8.871], [5.001, 6.303, 10.283], [0.537, 8.565, 7.736], [1.739, 7.559, 9.792], [2.898, 8.823, 6.895], [6.163, 8.409, 6.621], [8.61, 9.03, 8.424], [3.104, 6.259, 5.438], [6.992, 5.959, 6.203], [1.645, 1.53, 4.83], [4.602, 0.192, 5.589], [2.205, 5.244, 10.696]], "Zr": [[3.349, 3.665, 0.49], [0.56, 6.589, 0.434], [3.244, 6.251, 9.128], [7.849, 2.192, 7.678], [5.916, 5.906, 1.493], [6.179, 2.829, 2.263], [5.0, 9.993, 3.687], [5.413, 9.705, 8.03], [4.754, 8.433, 0.279], [2.559, 0.149, 6.088], [10.063, 10.188, 7.541], [6.286, 5.085, 8.728], [2.271, 3.145, 3.687], [4.482, 2.018, 8.817], [9.57, 0.891, 1.647], [8.193, 7.52, 6.995], [5.272, 2.248, 5.515], [6.61, 0.492, 0.074], [8.83, 4.121, 0.34], [8.364, 10.675, 4.771], [1.392, 7.518, 6.23], [2.617, 4.229, 6.589], [8.348, 8.309, 2.496], [10.322, 2.545, 4.999], [0.627, 1.695, 9.398], [10.264, 4.707, 7.841], [7.46, 5.174, 4.325], [2.928, 6.81, 3.341], [1.062, 9.497, 3.07], [3.331, 0.599, 1.213], [10.655, 5.308, 3.601]]}}, "run_times": ["melt and quench on the learned potential PET-MAD-S 1.6 (with VASP's single points, to correct its pressure), 6 runs (99 to 102 atoms): 6,177 to 6,622 s each on 4 vCPUs (AMD EPYC).", "r²SCAN+rVV10 relaxation in VASP, 6 runs (99 to 102 atoms): 284 to 1,037 s each on 16 vCPUs (AMD EPYC, Intel Xeon).", "r²SCAN response to a field in VASP, 4 runs (99 to 102 atoms): 997 to 2,695 s each on 16 vCPUs (AMD EPYC, Intel Xeon).", "r²SCAN+rVV10 force constants in VASP, 4 runs (99 to 102 atoms): 444 to 641 s each on 16 vCPUs (AMD EPYC, Intel Xeon).", "r²SCAN+rVV10 elastic constants in VASP, 6 runs (99 to 102 atoms): 710 to 1,204 s each on 16 vCPUs (AMD EPYC, Intel Xeon).", "HSE06 levels in VASP, 4 runs (99 to 102 atoms): 239 to 364 s each on 16 vCPUs (AMD EPYC, Intel Xeon).", "r²SCAN optical spectrum in VASP, 4 runs (99 to 102 atoms): 588 to 996 s each on 16 vCPUs (AMD EPYC)."]}